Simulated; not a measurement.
{"formula": "Al2Ge2O7", "space_group": "C2/c", "property": "infrared spectrum", "method": {"name": "r²SCAN, from the harmonic vibrations at Γ and the Born charges", "program": "dft", "known_error": "In our tests of r²SCAN on 200 measured infrared and Raman lines of 41 crystals, half of the frequencies were within 1.6% and nine in ten within 7%, soft ones worst, but no intensity was compared with a measurement."}, "notes": ["By symmetry, the optical modes are 16Ag + 17Bg, seen in Raman spectra alone; and 15Au + 15Bu, seen in infrared spectra alone.", "The lines are at their harmonic, transverse frequencies. Stability away from Γ wasn't calculated. Only some are described one by one, mostly the strongest. Intensities are areas, averaged over directions and for a mole of the formula as it's written. A relative one has the largest as 100, and is null where symmetry forbids the line. Brackets give the direction of the field that is absorbed. Only the main shares of the kinetic energy are given. A line with no motion named may still stretch bonds.", "The remaining notes are on the crystal's structure and ground state.", "The gap in r²SCAN is typically 20 to 30% too narrow, by our tests."], "values": {"infrared_active_lines": 30, "strongest_line_cm-1": 728, "its_intensity_km_per_mol": 1211, "total_intensity_km_per_mol": 7549, "highest_polar_longitudinal_frequency_cm-1": 1037, "lines": [{"frequency_cm-1": 105, "symmetry": "Ag", "relative_intensity": null, "raman_active": true, "kinetic_energy": "O 61%, Ge 39%"}, {"frequency_cm-1": 239, "symmetry": "Bu (⊥ b)", "relative_intensity": 35, "raman_active": false, "kinetic_energy": "O 65%, Al 18%, Ge 17%"}, {"frequency_cm-1": 524, "symmetry": "Bu (⊥ b)", "relative_intensity": 39, "raman_active": false, "kinetic_energy": "O 52%, Al 38%", "motion": "stretches Al–O"}, {"frequency_cm-1": 531, "symmetry": "Au (∥ b)", "relative_intensity": 51, "raman_active": false, "kinetic_energy": "O 49%, Al 41%", "motion": "stretches Al–O"}, {"frequency_cm-1": 549, "symmetry": "Au (∥ b)", "relative_intensity": 41, "raman_active": false, "kinetic_energy": "O 51%, Al 37%", "motion": "stretches Al–O"}, {"frequency_cm-1": 567, "symmetry": "Bu (⊥ b)", "relative_intensity": 37, "raman_active": false, "kinetic_energy": "O 52%, Al 34%", "motion": "stretches Al–O"}, {"frequency_cm-1": 728, "symmetry": "Bu (⊥ b)", "relative_intensity": 100, "raman_active": false, "kinetic_energy": "O 83%", "motion": "stretches Ge–O and Al–O"}, {"frequency_cm-1": 733, "symmetry": "Au (∥ b)", "relative_intensity": 35, "raman_active": false, "kinetic_energy": "O 82%", "motion": "stretches Ge–O and Al–O"}, {"frequency_cm-1": 746, "symmetry": "Bu (⊥ b)", "relative_intensity": 70, "raman_active": false, "kinetic_energy": "O 86%", "motion": "stretches Ge–O and Al–O"}, {"frequency_cm-1": 981, "symmetry": "Au (∥ b)", "relative_intensity": 40, "raman_active": false, "kinetic_energy": "O 84%", "motion": "stretches Al–O and Ge–O"}], "all_absorbing_lines_cm-1": [106, 130, 162, 167, 225, 226, 239, 264, 266, 291, 332, 337, 384, 419, 472, 499, 524, 525, 531, 549, 567, 646, 664, 728, 733, 746, 821, 910, 958, 981], "their_relative_intensities": [0, 0, 0, 0, 13, 6, 35, 0, 15, 15, 1, 7, 3, 4, 2, 27, 39, 1, 51, 41, 37, 0, 2, 100, 35, 70, 17, 29, 34, 40]}, "structure": {"cell": {"a": 7.159, "b": 7.741, "c": 9.715, "beta": 110.49}, "sites": [["Al", "8f", 0.1707, 0.0769, 0.4788], ["Ge", "8f", 0.2407, 0.2517, 0.7946], ["O", "4e", 0, 0.6659, 0.25], ["O", "8f", 0.1008, 0.0831, 0.1026], ["O", "8f", 0.2111, 0.2723, 0.3714], ["O", "8f", 0.2133, 0.4313, 0.1014]], "relaxed_in": "r²SCAN", "starting_structure": "a measured one from the Crystallography Open Database"}, "ground_state": {"method": "r²SCAN", "program": "dft", "energy_above_hull_meV_per_atom": 28, "magnetic_order": "none"}, "notes_on_the_results": {"notes": ["The Born charges, as means over directions and each element's atoms, are 2.96 for Al, 3.41 for Ge and −1.82 for O."]}, "run_times": {"this_property": ["r²SCAN DFPT Γ-point phonons, permittivity and Born charges with their ground state (22 atoms, 45 k-points, 96-point k-mesh for the field's response in a reduced basis): 4.6 min on 16 vCPUs (AMD EPYC)."]}}